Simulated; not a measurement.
{"fragment": "Rh(C2H4)2Cp", "formula": "RhC9H13", "abbreviations": {"Cp": "cyclopentadienyl, C5H5"}, "face": "RhAl(110)", "about": "Part of a network of reactions for the thermal atomic layer deposition of RhAl on itself. The slab was cut from the crystal at rev-vdW-DF2's lattice (a = 2.990 Å), and is 6.4 Å thick, with its lowest 50% of atoms held and Al and Rh outermost. In rev-vdW-DF2 it had the lowest surface energy of 8 endings of 5 low-index faces that aren't polar, each in its smallest cell, at chemical potentials midway between those of the film's equilibria with its two neighbouring solids. In rev-vdW-DF2's tests of this slab with Cl, CO and an adatom, a finer k-mesh than the energies' moved an energy of adsorption by up to 0.04 eV (2.3%), a wider cell (where the site was the same) by 0.009 eV (0.5%), and more held layers by 0.06 eV (3.7%), where the percentages are of those energies' mean size.", "method": "Plane-wave PAW DFT. rev-vdW-DF2 made the structures and vibrations, from starts that learned potentials proposed, and r²SCAN+rVV10, optB88-vdW and RPBE are single points on those structures. optB88-vdW is close kin to rev-vdW-DF2, so their agreement shows little, and RPBE has no dispersion, so it binds large fragments too weakly. A star marks what is adsorbed. Each fragment is alone in its cell on a clean face, where a film that grows is crowded and rough. Energies are electronic, with no zero-point energy unless they say so. The slab is Al56Rh56, with its lowest 56 atoms held, in a cell of 1.77 nm² by 27.5 Å, with a dipole correction. Its k-mesh is 2×2 shifted for structures and 2×2 shifted for energies, which are extrapolated from a Gaussian smearing of 0.2 eV. Each energy had a search for lower electronic states. rev-vdW-DF2's also tested for a magnet, and the other methods have spin only where it found one. Free molecules and solids were relaxed in rev-vdW-DF2 too, in cells and meshes of their own, and each method has one cutoff for them and the slab. Atoms count as bonded within 1.22 times the sum of their covalent radii plus 0.1 Å, and hollows of different stacking aren't told apart. Wavenumbers are with the slab held still, so by the reduced mass the stretch of a bond to one of its atoms is too low, by up to about half where that atom is much the lighter.", "search": "The learned potential PET-MAD relaxed 112 starts, which were made by bringing the free molecule down onto the face, so a form that lies behind a barrier isn't among them. It then tried 96 changes to the lowest. Another learned potential relaxed 144 more starts. DFT relaxed 4 of the proposed structures. Its metal stayed off the slab. ", "known_errors": ["Against 9 binding energies of H, O and small molecules on Ru, Rh and Ir, derived from measurements, the mean absolute error was 0.33 eV (29% of the mean size) in rev-vdW-DF2, 0.49 (43%) in r²SCAN+rVV10, 0.33 (29%) in optB88-vdW and 0.29 (25%) in RPBE. In rev-vdW-DF2, all of them were too strong. RPBE's error is mostly that of NH₃ and two alkanes, which it binds too weakly or not at all. In rev-vdW-DF2, 7 differences between them of over 0.2 eV (0.61 on average) were 25% off, and 100% had the right sign. So rev-vdW-DF2 missed our pass mark (0.2 eV and 25%, with differences under 50% off and 85% right in sign). Trends between faces are barely tested. No measured case had a halogen, a precursor or a large ligand, or was on Mo or a compound.", "In all 26 whole reactions that were checked against tabulated enthalpies (of metal halides, carbonyls and RuO₄), all four methods put the way from the gaseous precursor to the film too far uphill, by a mean 1.6 to 1.9 eV a molecule (47% to 57% of the mean size). Their spread doesn't show this error, and how it's shared among the steps is unknown.", "A random 75 early fragments were searched again, about three times as hard and from another seed. In rev-vdW-DF2 that found a state over 0.1 eV lower (3% of a mean formation energy) in 6 of them, by at most 0.8 eV. The larger ones among them had had about 50 to 65 starts on PET-MAD, where later ones have 112."], "adsorption_energy_eV": {"reaction": "Rh(C2H4)2Cp(g) → Rh(C2H4)2(Cp)*", "rev-vdW-DF2": -0.78, "r²SCAN+rVV10": -0.95, "optB88-vdW": -0.84, "RPBE": 0.26, "range": "1.21 eV, 171% of their mean size (0.17 eV without RPBE)", "signs": "differ, but only by RPBE's"}, "formation_energy_eV": {"reaction": "Rh(solid) + 9 CH4(g) → Rh(C2H4)2(Cp)* + 11.5 H2(g)", "rev-vdW-DF2": 9.62, "r²SCAN+rVV10": 10.57, "optB88-vdW": 9.52, "RPBE": 11.61, "range": "2.09 eV, 20% of their mean size (1.05 eV without RPBE)", "signs": "agree"}, "desorption": {"about": "Whole, by detailed balance with an ideal gas, assuming that every collision sticks with no barrier, on 15 sites a nm². It may react sooner. The adsorbate's atoms vibrate harmonically on a rigid slab, with imaginary modes and those under 50 cm⁻¹ raised to that, which understates the entropy of what is loosely bound.", "°C": [200, 300, 400], "rev-vdW-DF2_zero_point_change_on_adsorbing_eV": 0.0, "free_energy_of_adsorption_at_10_Pa_eV": {"rev-vdW-DF2": [0.55, 0.81, 1.07], "r²SCAN+rVV10": [0.38, 0.64, 0.91], "optB88-vdW": [0.49, 0.75, 1.01]}, "log10_rate_constant_per_s": {"rev-vdW-DF2": [9.6, 10.8, 11.7], "r²SCAN+rVV10": [7.8, 9.4, 10.4], "optB88-vdW": [8.9, 10.3, 11.2], "range": [1.8, 1.4, 1.3]}, "unbound_at_this_structure_or_too_weakly_bound_for_a_rate_in": ["RPBE"]}, "in_rev-vdW-DF2": {"bonded": "C to 1 Rh", "bonds_to_the_slab_Å": {"C18–Rh(s)": [2.46]}, "own_bonds_Å": {"Rh1–C2": 2.14, "Rh1–C5": 2.13, "C2–C5": 1.41, "Rh1–C8": 2.13, "Rh1–C11": 2.14, "C8–C11": 1.41, "Rh1–C14": 2.28, "Rh1–C16": 2.21, "C14–C16": 1.44, "Rh1–C18": 2.33, "C16–C18": 1.45, "Rh1–C20": 2.25, "C18–C20": 1.45, "Rh1–C22": 2.3, "C14–C22": 1.42, "C20–C22": 1.43}, "bader_charge_e": 0.12, "bader_charges_e": {"Rh1": 0.5, "C2": -0.09, "C5": -0.08, "C8": -0.09, "C11": -0.08, "C14": -0.09, "C16": -0.14, "C18": -0.14, "C20": -0.13, "C22": -0.09}, "work_function_eV": {"clean": 5.02, "with_it": 4.22}, "d_band_centre_of_the_bonded_atoms_when_clean_eV": -1.62, "largest_move_of_a_slab_atom_Å": 0.1, "wavenumbers_cm-1": "21 27 35 52 57 66 80 99 149 170 203 232 299 309 325 393 409 468 491 542 556 681 688 705 791 799 802 803 813 828 866 883 893 901 929 943 960 962 973 984 1031 1045 1080 1183 1186 1201 1208 1233 1304 1326 1382 1399 1423 1429 1486 1495 3017 3023 3030 3030 3081 3087 3093 3101 3108 3113 3116 3139 3151", "structure_Å": "Rh1 0.00 0.00 4.65; C2 1.81 0.22 5.77; H3 2.57 0.66 5.12; H4 2.11 -0.71 6.26; C5 0.80 1.03 6.34; H6 0.32 0.72 7.27; H7 0.79 2.10 6.15; C8 -0.40 -1.76 5.77; H9 -0.49 -2.61 5.09; H10 0.31 -1.90 6.59; C11 -1.48 -0.86 5.94; H12 -1.60 -0.30 6.86; H13 -2.40 -1.00 5.37; C14 -1.44 0.88 3.12; H15 -2.45 1.21 3.35; C16 -1.05 -0.45 2.76; H17 -1.71 -1.31 2.67; C18 0.35 -0.44 2.38; H19 0.98 -1.33 2.34; C20 0.84 0.88 2.75; H21 1.87 1.20 2.68; C22 -0.28 1.70 3.12; H23 -0.23 2.76 3.36; Rh(s) 0.43 -0.52 -0.08"}, "run_times": ["a search for a fragment's poses with the learned potential PET-MAD (135 atoms): 940 s on 16 vCPUs (AMD EPYC).", "relaxations with a learned potential, and not DFT (135 atoms): 30 s on one shared H100.", "rev-vdW-DF2 relaxation of a slab, 5 runs (112 to 135 atoms): 67 to 3,355 s each on 16 vCPUs (AMD EPYC, Intel Xeon).", "rev-vdW-DF2 single point on a slab, with a search for lower electronic states, 3 runs (112 to 135 atoms): 45 to 812 s each on 16 vCPUs (AMD EPYC, Intel Xeon).", "r²SCAN+rVV10 single point on a slab, with a search for lower electronic states, 2 runs (112 to 135 atoms): 139 to 190 s each on 16 vCPUs (AMD EPYC).", "optB88-vdW single point on a slab, with a search for lower electronic states, 2 runs (112 to 135 atoms): 38 to 80 s each on 16 vCPUs (AMD EPYC, Intel Xeon).", "RPBE single point on a slab, with a search for lower electronic states, 2 runs (112 to 135 atoms): 43 to 48 s each on 16 vCPUs (AMD EPYC).", "rev-vdW-DF2 force constants of an adsorbate by finite differences in the DFT code, 4 runs (135 atoms): 1,326 to 5,082 s each on 16 vCPUs (AMD EPYC, Intel Xeon)."]}